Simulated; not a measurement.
{"formula": "Y6MgAl3", "space_group": "P2_1/m", "property": "relaxed structure and formation energy", "method": {"name": "r²SCAN", "program": "dft", "known_error": "On alloys and other crystals with few anions or none in our tests, it missed measured formation enthalpies by 0.05 eV per atom and volumes by 1.5% on average. Its competing phases and elements may have used any of our builds. Put on one zero, their energies agreed within 0.13 meV per atom in nine of ten, but about one magnetic run in fifty ended in another state."}, "notes": ["A learned potential took the relaxation's first steps, and DFT finished it. No distortion of lower symmetry was looked for, except any that an order of spins or orbitals brings, so the crystal may be unstable against one.", "The hull is built from a list of measured and predicted phases of these elements, in the same method. Most of those were relaxed by a learned potential and then loosely by DFT, which in a few left the potential's cell as it was.", "In our tests the cohesive energies of 22 transition metals missed by 0.4 eV per atom on average, and a compound carries its elements' errors in proportion.", "The states at the Fermi level are averaged over about 0.1 eV.", "A label such as Y1 counts that element's sites, in the structure's order.", "The formation energy is relative to hcp Y (ferromagnetic in r²SCAN, unlike the real metal; the moments lower that metal by about 40 meV per Y atom), hcp Mg and fcc Al.", "Our list of phases has no other structure of this formula, so none was compared.", "This is the lowest state found from ten collinear starts."], "structure": {"cell": {"a": 9.294, "b": 5.182, "c": 11.38, "beta": 107.94}, "sites": [["Y", "2e", 0.0422, 0.25, 0.412], ["Y", "2e", 0.2374, 0.25, 0.9982], ["Y", "2e", 0.3744, 0.25, 0.3403], ["Y", "2e", 0.3944, 0.25, 0.6205], ["Y", "2e", 0.6778, 0.25, 0.2064], ["Y", "2e", 0.848, 0.25, 0.82], ["Mg", "2e", 0.5414, 0.25, 0.908], ["Al", "2e", 0.1212, 0.25, 0.7136], ["Al", "2e", 0.7255, 0.25, 0.5262], ["Al", "2e", 0.9637, 0.25, 0.1166]], "relaxed_in": "r²SCAN", "before_relaxation": {"source": "a calculated one from the Alexandria database", "space_group": "P2_1/m", "cell": {"a": 9.3, "b": 5.174, "c": 11.38, "beta": 107.83}, "sites": [["Y", "2e", 0.0438, 0.25, 0.4119], ["Y", "2e", 0.2363, 0.25, 0.9983], ["Y", "2e", 0.3735, 0.25, 0.339], ["Y", "2e", 0.3934, 0.25, 0.6212], ["Y", "2e", 0.6781, 0.25, 0.2066], ["Y", "2e", 0.8477, 0.25, 0.82], ["Mg", "2e", 0.5414, 0.25, 0.9086], ["Al", "2e", 0.1202, 0.25, 0.7137], ["Al", "2e", 0.7255, 0.25, 0.5266], ["Al", "2e", 0.9634, 0.25, 0.1171]]}}, "values": {"formation_energy_eV_per_atom": -0.268, "energy_above_hull_meV_per_atom": 61, "cohesive_energy_eV_per_atom": 3.99, "band_gap_eV": 0.0, "states_at_fermi_level_per_eV_per_atom": 0.8, "unenhanced_sommerfeld_coefficient_mJ_per_K2_per_mol_of_atoms": 1.88, "density_g_per_cm3": 4.07, "volume_Å3_per_atom": 26.07, "magnetic_order": "none", "dimensions_of_bonding": 3, "is_polar": false, "nearest_neighbours_Å": {"Y–Al": 3.04, "Y–Mg": 3.13, "Y–Y": 3.14}, "neighbours": {"Y1": "7 Al at 3.12 to 3.56 Å and 5 Y at 3.40 to 3.51 Å", "Y2": "4 Al (1 at 3.08, 1 at 3.22 and 2 at 3.23 Å), 3 Mg (2 at 3.28 and 1 at 3.29 Å) and 6 Y at 3.55 to 3.73 Å", "Y3": "8 Y at 3.14 to 3.70 Å and 4 Al (2 at 3.28, 1 at 3.30 and 1 at 3.88 Å)", "Y4": "4 Al (1 at 3.04, 2 at 3.10 and 1 at 3.56 Å), 1 Mg at 3.13 Å and 6 Y at 3.14 to 3.44 Å", "Y5": "4 Al (1 at 3.13, 2 at 3.16 and 1 at 3.53 Å), 3 Mg (1 at 3.24 and 2 at 3.31 Å) and 6 Y at 3.44 to 3.73 Å", "Y6": "5 Al at 3.09 to 3.21 Å, 1 Mg at 3.30 Å and 5 Y (2 at 3.46, 2 at 3.55 and 1 at 3.56 Å)", "Mg": "8 Y at 3.13 to 3.31 Å and 2 Mg at 3.56 Å", "Al1": "8 Y at 3.04 to 3.28 Å", "Al2": "11 Y at 3.10 to 3.56 Å", "Al3": "9 Y (8 at 3.09 to 3.23 and 1 at 3.88 Å) and 2 Al at 3.46 Å"}, "shortest_distances_of_other_pairs_Å": {"Mg–Al": 3.85}, "lowest_mixture_of_other_formulas": [{"formula": "Y2Al", "space_group": "Pnma", "share_of_atoms": 0.6, "formation_energy_eV_per_atom": -0.336, "structure_is_from": "the Materials Project"}, {"formula": "Y2MgAl", "space_group": "Fm-3m", "share_of_atoms": 0.4, "formation_energy_eV_per_atom": -0.319, "structure_is_from": "the Materials Project"}], "energy_above_that_mixture_meV_per_atom": 61}, "run_times": {"relaxation_and_ground_state": ["The learned potential PET-MAD, first guess at the structure, which DFT may not use (20 atoms): 8 s on 4 vCPUs (AMD EPYC).", "r²SCAN single point, 24 runs (20 atoms): from 7 s (60 k-points, light settings) to 1.9 min (168 k-points, spin-polarised) on 16 vCPUs, summing to 14 min.", "r²SCAN relaxation, 2 runs (20 atoms, 72 k-points, spin-polarised, 10 steps): 1.9 to 4.3 min each on 16 vCPUs.", "r²SCAN single point with band energies (20 atoms, 96 k-points, bands at 118 k-points): 30 s on 16 vCPUs (Intel Xeon).", "Together these used 5.6 vCPU-hours."]}}